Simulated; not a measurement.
{"material": "amorphous SiO₂/largely crystalline HfO₂ with an oxide layer of Yb", "family": "dipole layers between amorphous silica and largely crystalline hafnia", "design": {"dopant": "Yb", "codopant": null, "share": 50}, "added_cations_1e14_per_cm2": {"Yb": 7.26}, "method": "Learned potentials made this structure. NEP89 quenched the two films, and PET-MAD relaxed them, and then, with every mass set to 25 u, melted the middle of the stack at 5000 K, held it at 3200 K for 4.5 ps, cooled it to 1400 K in 9 ps and then to 100 K, and relaxed it. r²SCAN in VASP at 420 eV (PAW, Γ point, dipole correction) then relaxed it for up to 12 steps, towards 0.12 eV/Å. Atoms tagged 0 stayed where the potentials put them, and those tagged 2 moved as one body. A threshold shift is the vacuum step of a blank, which is the same stack with a layer of HfO₂, less this stack's. The learned potential is poor for open 4f shells, so it melted Lu in place of Yb, and only the DFT relaxation tells the two apart. There Yb is trivalent, with its 4f electrons held in the core, so their levels are left out of the gap. Our DFT code has no PAW file of Eu, Gd or Yb with 4f in the core, so VASP calculated these cells. The undoped ones are our DFT code's.", "check_against_measurements": "This method missed its check: for six elements, differences between mean shifts were 0.32 V off, where 0.25 was allowed and predicting no change gives 0.44. That supports a large change's direction, and not its size. The other quantities are unchecked. No measured shift was compared for Yb.", "limits": "There is no silicon channel, gate metal or fixed charge, and the layer was put at the interface by hand. The potentials have no explicit long-range electrostatics. PET-MAD's energies favour large dipoles more than r²SCAN's do, so it probably exaggerates differences between layers. The slab's free faces can set its gap. The melt's height is fixed by an assumed volume for each oxide, which the added thickness mostly repeats.", "note": "This is one small glass. Its step scatters from glass to glass by 0.6 to 1.2 V, depending on the layer, so only the mean of many is a prediction. A state's shares are of its weight inside VASP's PAW spheres, and another division would give other shares.", "zero_of_the_shifts": "The blank only adds HfO₂ to HfO₂, which should shift nothing, yet its vacuum step lies 0.26 ± 0.05 V from that of the stack with no layer, for an unknown cause. So the zero of these shifts is unsure by about that much, and those from the blank were mostly more negative than the measured ones.", "threshold_shift_of_all_cells_V": {"mean": -0.272, "standard_error": 0.088, "cells": 127, "mean_from_the_stack_with_no_layer": -0.004}, "r2SCAN": {"vacuum_step_hafnia_less_silica_eV": -0.073, "slab_gap_eV": 4.007, "highest_filled_state_shares": {"O": 0.95, "Si": 0.0, "Hf": 0.05, "Yb": 0.0}, "lowest_empty_state_shares": {"O": 0.42, "Si": 0.16, "Hf": 0.07, "Yb": 0.35}, "threshold_shift_V": -2.313, "largest_force_left_eV_per_angstrom": 0.113, "dopants": {"Yb": {"effective_coordination_number": 5.15, "oxygen_bond_angstrom": 2.212, "share_of_its_oxygens_on_Si": 0.58, "share_of_its_oxygens_on_Hf": 0.52}}, "Si_O_Si_bridges": 38, "oxygens_on_one_Si": 20, "O_O_bonds": 0}, "structure_from_the_learned_potentials": {"cell_angstrom": [10.5, 10.5, 29.0], "elements": "O Si Si Si O O O Si O O O Si Si O Si O Si Si Si O Si O O Si O O O Si Si O O O O O Si O O Si O O Si O O O O Si O O Si O O O O Si O Si O O O Si Si O O Si O O O O O O O O Hf O O Hf O O O O Hf O O Hf Hf O Hf O O O Hf O Hf O O O O O Hf O Hf O O O Hf O O Hf O O Hf Hf O O Hf O O O O Hf Hf O O O O Hf O Hf O O Hf O O O Hf O O O Hf O Hf O O Hf O O O Yb O Yb O Yb Yb O O O Yb O Yb O O Yb Yb O", "tags": "11100011111001000110111001011001110001011000001100101011000001110010000121212211121221122211111221212111221211112122221122111122221211222222112111111111111111111111", "positions_angstrom": [[2.617, 3.361, 11.955], [3.816, 2.838, 11.041], [6.681, 7.013, 9.064], [1.159, 3.825, 5.892], [6.919, 7.622, 5.908], [6.469, 1.469, 6.129], [9.963, 4.571, 9.953], [1.64, 2.9, 13.246], [5.285, 2.941, 11.819], [8.113, 9.53, 10.771], [1.75, 10.107, 10.385], [8.874, 3.632, 6.218], [10.361, 4.846, 8.393], [3.642, 1.395, 10.4], [3.841, 4.795, 5.696], [1.033, 4.197, 7.479], [7.846, 0.888, 6.807], [8.223, 0.459, 9.952], [3.376, 10.326, 10.051], [4.77, 3.497, 5.297], [8.804, 5.594, 10.54], [9.831, 0.788, 10.003], [2.407, 3.426, 14.58], [8.081, 8.376, 6.792], [1.217, 0.791, 8.129], [1.472, 1.323, 13.116], [1.856, 8.238, 7.31], [5.893, 5.795, 15.303], [0.538, 10.452, 9.323], [8.982, 2.022, 6.511], [10.392, 9.069, 8.762], [7.709, 8.173, 12.949], [6.083, 7.244, 10.558], [8.029, 4.891, 11.769], [2.26, 1.358, 7.026], [3.602, 4.779, 7.295], [3.718, 9.927, 8.519], [6.471, 1.755, 12.182], [2.317, 4.683, 5.104], [7.253, 1.462, 10.785], [3.774, 7.384, 13.886], [7.567, 8.204, 8.351], [1.594, 2.268, 5.877], [10.159, 4.002, 5.266], [4.715, 6.122, 5.374], [6.066, 3.047, 6.18], [4.664, 4.967, 15.965], [4.286, 9.454, 10.95], [0.318, 7.854, 7.785], [0.245, 6.421, 8.559], [7.384, 2.466, 13.279], [8.157, 9.908, 6.25], [0.867, 9.663, 15.239], [4.162, 3.597, 8.238], [5.979, 0.448, 13.001], [1.337, 0.25, 16.399], [7.372, 3.883, 5.656], [3.384, 2.216, 7.838], [7.768, 0.681, 8.392], [3.17, 9.232, 7.143], [5.41, 7.195, 6.384], [4.066, 3.932, 9.827], [7.655, 5.735, 9.38], [8.849, 8.439, 11.819], [5.585, 6.609, 7.899], [2.811, 0.039, 6.25], [4.992, 7.219, 15.047], [9.612, 7.793, 6.664], [8.996, 4.578, 7.54], [4.389, 8.449, 6.452], [5.712, 3.369, 7.752], [6.514, 5.241, 13.924], [4.23, 0.012, 23.468], [7.368, 7.682, 18.699], [5.702, 0.013, 22.083], [0.562, 0.026, 19.711], [2.937, 8.77, 23.84], [8.222, 7.012, 21.888], [9.65, 6.25, 14.437], [1.357, 6.882, 18.313], [3.236, 3.053, 19.756], [8.225, 3.512, 21.89], [9.239, 8.265, 16.943], [4.23, 3.513, 23.47], [6.814, 5.266, 22.374], [7.47, 3.822, 18.066], [0.871, 4.771, 18.369], [5.697, 7.014, 22.08], [0.131, 1.762, 23.891], [0.13, 8.764, 23.893], [7.033, 1.389, 15.158], [2.134, 3.143, 18.161], [8.411, 3.818, 19.855], [10.276, 4.411, 16.633], [2.122, 5.092, 20.105], [2.976, 0.014, 21.882], [5.378, 8.762, 23.896], [4.501, 6.721, 12.607], [9.482, 3.512, 23.471], [7.717, 9.965, 15.482], [1.563, 5.267, 22.369], [3.677, 8.924, 19.544], [6.947, 5.244, 20.247], [4.19, 1.39, 19.028], [1.567, 1.765, 22.367], [0.446, 7.016, 22.078], [10.006, 2.93, 18.969], [6.817, 1.763, 22.376], [5.862, 10.237, 17.904], [3.376, 8.58, 16.756], [6.382, 5.924, 18.455], [7.79, 9.604, 17.585], [5.702, 3.514, 22.083], [9.655, 5.488, 19.339], [1.566, 8.765, 22.366], [0.451, 0.014, 22.077], [0.128, 5.264, 23.893], [5.375, 5.264, 23.896], [2.193, 5.123, 16.736], [3.852, 10.075, 17.975], [9.48, 7.014, 23.47], [8.228, 0.007, 21.89], [2.858, 0.859, 16.31], [3.55, 8.922, 13.5], [4.374, 6.503, 18.493], [9.354, 2.664, 17.059], [2.974, 3.515, 21.886], [9.484, 0.011, 23.47], [8.188, 5.266, 23.844], [8.191, 1.765, 23.845], [3.452, 6.647, 16.642], [2.934, 5.269, 23.84], [6.92, 6.135, 16.472], [2.502, 6.71, 14.608], [6.815, 8.763, 22.374], [2.97, 7.023, 21.884], [0.449, 3.516, 22.078], [2.938, 1.766, 23.839], [4.227, 7.015, 23.469], [5.378, 1.763, 23.896], [2.759, 7.226, 19.734], [1.636, 1.664, 20.296], [8.188, 8.763, 23.846], [6.086, 2.074, 18.376], [8.286, 2.941, 15.387], [1.097, 8.662, 20.247], [7.829, 1.244, 17.322], [0.944, 5.187, 14.962], [1.465, 10.195, 17.975], [1.559, 9.819, 13.245], [0.186, 1.382, 16.423], [9.711, 7.597, 18.935], [5.656, 8.852, 12.284], [9.283, 7.086, 10.996], [9.276, 9.905, 19.056], [5.505, 2.085, 16.189], [3.476, 3.095, 16.407], [0.261, 3.791, 13.34], [8.637, 4.381, 13.806], [7.069, 2.103, 20.116], [4.846, 3.754, 18.664], [9.244, 8.342, 14.824], [5.904, 5.365, 11.831], [10.138, 8.988, 12.666]]}, "structure_after_r2SCAN": {"cell_angstrom": [10.5, 10.5, 29.0], "elements": "O Si Si Si O O O Si O O O Si Si O Si O Si Si Si O Si O O Si O O O Si Si O O O O O Si O O Si O O Si O O O O Si O O Si O O O O Si O Si O O O Si Si O O Si O O O O O O O O Hf O O Hf O O O O Hf O O Hf Hf O Hf O O O Hf O Hf O O O O O Hf O Hf O O O Hf O O Hf O O Hf Hf O O Hf O O O O Hf Hf O O O O Hf O Hf O O Hf O O O Hf O O O Hf O Hf O O Hf O O O Yb O Yb O Yb Yb O O O Yb O Yb O O Yb Yb O", "tags": "11100011111001000110111001011001110001011000001100101011000001110010000121212211121221122211111221212111221211112122221122111122221211222222112111111111111111111111", "positions_angstrom": [[2.582, 3.296, 11.914], [3.802, 2.783, 11.031], [6.693, 6.996, 9.058], [1.159, 3.825, 5.892], [6.919, 7.622, 5.908], [6.469, 1.469, 6.129], [9.976, 4.537, 9.94], [1.614, 2.766, 13.189], [5.265, 2.85, 11.818], [8.15, 9.487, 10.738], [1.75, 10.07, 10.374], [8.874, 3.632, 6.218], [10.361, 4.846, 8.393], [3.642, 1.354, 10.368], [3.841, 4.795, 5.696], [1.033, 4.197, 7.479], [7.846, 0.888, 6.807], [8.225, 0.43, 9.948], [3.376, 10.285, 10.058], [4.77, 3.497, 5.297], [8.794, 5.536, 10.521], [9.828, 0.79, 10.0], [2.376, 3.27, 14.531], [8.081, 8.376, 6.792], [1.217, 0.791, 8.129], [1.498, 1.188, 13.01], [1.856, 8.238, 7.31], [5.885, 5.612, 15.202], [0.539, 10.451, 9.33], [8.982, 2.022, 6.511], [10.392, 9.069, 8.762], [7.705, 8.092, 12.898], [6.094, 7.204, 10.546], [8.024, 4.801, 11.722], [2.26, 1.358, 7.026], [3.602, 4.779, 7.295], [3.718, 9.927, 8.519], [6.439, 1.652, 12.17], [2.317, 4.683, 5.104], [7.214, 1.4, 10.761], [3.764, 7.207, 13.799], [7.567, 8.204, 8.351], [1.594, 2.268, 5.877], [10.159, 4.002, 5.266], [4.715, 6.122, 5.374], [6.066, 3.047, 6.18], [4.646, 4.776, 15.821], [4.286, 9.399, 10.942], [0.318, 7.854, 7.785], [0.245, 6.421, 8.559], [7.383, 2.33, 13.253], [8.157, 9.908, 6.25], [0.893, 9.502, 15.174], [4.162, 3.597, 8.238], [5.933, 0.328, 12.943], [1.372, 0.088, 16.338], [7.372, 3.883, 5.656], [3.384, 2.216, 7.838], [7.768, 0.681, 8.392], [3.17, 9.232, 7.143], [5.41, 7.195, 6.384], [4.085, 3.902, 9.833], [7.657, 5.703, 9.346], [8.847, 8.377, 11.781], [5.585, 6.609, 7.899], [2.811, 0.039, 6.25], [5.004, 7.046, 14.937], [9.612, 7.793, 6.664], [8.996, 4.578, 7.54], [4.389, 8.449, 6.452], [5.712, 3.369, 7.752], [6.51, 5.089, 13.814], [4.34, -0.159, 23.342], [7.402, 7.487, 18.588], [5.812, -0.158, 21.957], [0.607, -0.132, 19.638], [3.048, 8.598, 23.714], [8.332, 6.84, 21.763], [9.652, 6.09, 14.367], [1.359, 6.707, 18.271], [3.293, 2.882, 19.641], [8.336, 3.341, 21.764], [9.278, 8.073, 16.869], [4.34, 3.341, 23.345], [6.924, 5.094, 22.248], [7.544, 3.612, 17.965], [0.917, 4.598, 18.292], [5.807, 6.842, 21.955], [0.241, 1.591, 23.765], [0.241, 8.592, 23.767], [7.09, 1.22, 15.126], [2.194, 2.994, 18.056], [8.47, 3.642, 19.749], [10.316, 4.221, 16.573], [2.196, 4.914, 19.993], [3.087, -0.158, 21.756], [5.488, 8.59, 23.77], [4.468, 6.541, 12.512], [9.592, 3.341, 23.345], [7.768, 9.78, 15.408], [1.674, 5.096, 22.243], [3.756, 8.728, 19.423], [7.017, 5.066, 20.136], [4.226, 1.233, 18.841], [1.677, 1.593, 22.242], [0.556, 6.844, 21.952], [10.056, 2.736, 18.89], [6.927, 1.591, 22.25], [5.914, 10.034, 17.79], [3.412, 8.398, 16.665], [6.42, 5.737, 18.367], [7.846, 9.414, 17.509], [5.812, 3.342, 21.958], [9.695, 5.299, 19.25], [1.676, 8.594, 22.24], [0.561, -0.157, 21.951], [0.239, 5.093, 23.767], [5.486, 5.093, 23.771], [2.207, 4.999, 16.666], [3.913, 9.89, 17.877], [9.59, 6.842, 23.344], [8.338, -0.165, 21.764], [2.892, 0.688, 16.193], [3.57, 8.753, 13.429], [4.419, 6.308, 18.375], [9.382, 2.494, 16.992], [3.085, 3.344, 21.76], [9.595, -0.161, 23.344], [8.298, 5.094, 23.718], [8.301, 1.594, 23.719], [3.491, 6.474, 16.554], [3.045, 5.098, 23.714], [6.916, 5.913, 16.376], [2.496, 6.539, 14.514], [6.926, 8.592, 22.248], [3.08, 6.851, 21.758], [0.56, 3.344, 21.952], [3.048, 1.594, 23.713], [4.337, 6.844, 23.343], [5.489, 1.591, 23.77], [2.808, 7.057, 19.635], [1.721, 1.491, 20.181], [8.298, 8.591, 23.721], [6.139, 1.904, 18.278], [8.342, 2.768, 15.318], [1.19, 8.52, 20.146], [7.869, 1.058, 17.218], [0.948, 5.031, 14.914], [1.528, 10.044, 17.91], [1.588, 9.686, 13.191], [0.212, 1.211, 16.353], [9.772, 7.414, 18.87], [5.631, 8.741, 12.28], [9.276, 7.029, 10.948], [9.339, 9.719, 18.956], [5.552, 1.919, 16.113], [3.505, 2.893, 16.317], [0.228, 3.641, 13.284], [8.624, 4.234, 13.764], [7.126, 1.917, 20.006], [4.921, 3.585, 18.579], [9.278, 8.182, 14.773], [5.906, 5.247, 11.749], [10.149, 8.895, 12.622]]}, "run_times": ["melt and quench of 2 cells with the learned potential PET-MAD, 64 runs (164 atoms): 2,050 to 5,884 s each on 4 vCPUs (AMD EPYC, Intel Xeon).", "r²SCAN relaxation in VASP, 128 runs (164 atoms): 921 to 14,231 s each on 16 vCPUs (AMD EPYC, Intel Xeon).", "HSE06 single point in VASP, 4 runs (164 atoms): 1,206 to 1,840 s each on 16 vCPUs (AMD EPYC)."]}